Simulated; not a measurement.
{"formula": "RbTl2LaCl6", "space_group": "R3", "property": "relaxed structure and formation energy", "method": {"name": "r²SCAN+rVV10", "program": "our DFT code"}, "notes": ["A learned potential took the relaxation's first steps, and DFT finished it. No distortion of lower symmetry was looked for, except any that an order of spins or orbitals brings, so the crystal may be unstable against one.", "The values with spin–orbit coupling rest on a further run, with no atom moved. All the others leave it out. In our tests on six compounds, our DFT code and VASP differed by 0.01 eV per atom on average in the coupling's effect on the formation energy.", "The hull is built from a list of measured and predicted phases of these elements, in the same method. Most of those were relaxed by a learned potential and then loosely by DFT, which in a few left the potential's cell as it was.", "Without spin–orbit coupling, which lowers free atoms of Tl, Pb, Bi and Po, the cohesive energy is too high.", "A label such as Tl1 counts that element's sites, in the structure's order.", "Our list of phases has no other structure of this formula, so none was compared.", "Without spin–orbit coupling, the gap in r²SCAN+rVV10 of a halide of Tl or Pb is typically about 10% too narrow.", "With spin–orbit coupling a gap in r²SCAN+rVV10 is usually too narrow, so it needn't be nearer the real one than the gap without."], "caution": "Some of these results are doubtful; see the notes after them.", "structure": {"cell": {"a": 8.025, "c": 18.564}, "sites": [["Rb", "3a", 0, 0, 0], ["Tl", "3a", 0, 0, 0.2264], ["Tl", "3a", 0, 0, 0.7417], ["La", "3a", 0, 0, 0.5168], ["Cl", "9b", -0.0044, 0.2622, 0.6157], ["Cl", "9b", 0.0602, 0.7231, 0.1127]], "relaxed_in": "r²SCAN+rVV10", "before_relaxation": {"source": "a calculated one from the Alexandria database", "space_group": "R3", "cell": {"a": 8, "c": 20.595}, "sites": [["Rb", "3a", 0, 0, 0], ["Tl", "3a", 0, 0, 0.2087], ["Tl", "3a", 0, 0, 0.716], ["La", "3a", 0, 0, 0.5095], ["Cl", "9b", 0.0041, 0.2714, 0.598], ["Cl", "9b", 0.0569, 0.7115, 0.1075]]}}, "values": {"formation_energy_eV_per_atom": -2.036, "energy_above_hull_meV_per_atom": 83, "cohesive_energy_eV_per_atom": 3.8, "band_gap_eV": 4.48, "gap_is_direct": false, "least_direct_gap_eV": 4.54, "density_g_per_cm3": 4.07, "volume_Å3_per_atom": 34.51, "magnetic_order": "none", "formation_energy_with_spin_orbit_eV_per_atom": -2.0, "band_gap_with_spin_orbit_eV": 4.24, "least_direct_gap_with_spin_orbit_eV": 4.35, "dimensions_of_bonding": 3, "is_polar": true, "nearest_neighbours_Å": {"La–Cl": 2.78, "Tl–Cl": 3.14, "Rb–Cl": 3.16}, "neighbours": {"Rb": "6 Cl (3 at 3.16 and 3 at 3.26 Å) [RbCl₆ octahedron, angles 79 to 111°]", "Tl1": "6 Cl (3 at 3.14 and 3 at 3.27 Å)", "Tl2": "6 Cl (3 at 3.16 and 3 at 3.22 Å)", "La": "6 Cl (3 at 2.78 and 3 at 2.81 Å) [LaCl₆ octahedron, angles 82 to 99°]", "Cl1": "1 La at 2.81 Å, 2 Tl at 3.14 and 3.16 Å and 1 Rb at 3.16 Å", "Cl2": "1 La at 2.78 Å, 2 Tl at 3.22 and 3.27 Å and 1 Rb at 3.26 Å"}, "lowest_mixture_of_other_formulas": [{"formula": "Rb2LaCl5", "space_group": "Pnma", "share_of_atoms": 0.4, "formation_energy_eV_per_atom": -2.628, "structure_is_from": "the Materials Project"}, {"formula": "Tl2LaCl5", "space_group": "Pnma", "share_of_atoms": 0.4, "formation_energy_eV_per_atom": -2.063, "structure_is_from": "Alexandria"}, {"formula": "TlCl", "space_group": "Pm-3m", "share_of_atoms": 0.2, "formation_energy_eV_per_atom": -1.214, "structure_is_from": "the Materials Project"}], "energy_above_that_mixture_meV_per_atom": 83}, "notes_on_the_results": {"notes": ["The crystal's relaxation moved far from the starting structure.", "Through its 6 Cl, Tl1 shares edges with 3 La, and corners with 6 Tl (Tl–Cl–Tl 113 to 131°). Through its 6 Cl, Tl2 shares a face with 1 La, and corners with 6 Tl (Tl–Cl–Tl 113 to 131°) and 3 La. Through its 6 Cl, La shares a face with 1 Tl, edges with 3 Tl, and corners with 3 Tl. That count leaves out Rb.", "The formation energy is relative to bcc Rb, hcp Tl, double hcp La and Cl₂ molecules.", "No moments survive from a start with parallel spins.", "The band gap is indirect, from Γ to a point near k = (0.57, −0.41, 0.85). The least direct gap lies at Γ. Here k is in the reciprocal axes of the conventional cell."], "on_the_method": {"known_error": "On compounds with a large volume per atom in our tests, it missed measured formation enthalpies by 0.06 eV per atom and volumes by 1.7% on average. Its competing phases and elements may have used any of our builds. Put on one zero, their energies agreed within 0.13 meV per atom in nine of ten, but about one magnetic run in fifty ended in another state."}}, "run_times": {"relaxation_and_ground_state": ["The learned potential PET-MAD, first guess at the structure, which DFT may not use (10 atoms): 12 s on 4 vCPUs (AMD EPYC).", "Our DFT code, r²SCAN+rVV10 single point, 2 runs (10 atoms, 3×3×3 k-mesh): 6 s and 14 s (spin-polarised) on 4 vCPUs.", "Our DFT code, r²SCAN+rVV10 relaxation, 2 runs (10 atoms, 3×3×3 k-mesh): 10 s (2 steps) and 21 s (7 steps) on 4 vCPUs (Intel Xeon).", "Our DFT code, r²SCAN+rVV10 relaxation (10 atoms, 5×5×5 k-mesh, 2 steps): 9 s on 16 vCPUs (Intel Xeon).", "Our DFT code, r²SCAN+rVV10 single point with band energies (10 atoms, 3×3×3 k-mesh, bands at 47 k-points): 10 s on 16 vCPUs (Intel Xeon).", "Our DFT code, r²SCAN+rVV10 single point with band energies (10 atoms, 3×3×3 k-mesh, bands at 18 k-points): 12 s on 4 vCPUs (Intel Xeon).", "Our DFT code, r²SCAN+rVV10+SOC single point with band energies, 2 runs (10 atoms, 3×3×3 k-mesh): 10 s (bands at 11 k-points) and 13 s (with a search for the band edges over many further k-points) on 16 vCPUs.", "Together these used 16 vCPU-minutes."]}}